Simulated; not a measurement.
{"formula": "Y8PtCu2", "space_group": "C2/m", "property": "relaxed structure and formation energy", "method": {"name": "r²SCAN", "program": "dft", "known_error": "On alloys and other crystals with few anions or none in our tests, it missed measured formation enthalpies by 0.05 eV per atom and volumes by 1.5% on average. Its competing phases and elements may have used any of our builds. Put on one zero, their energies agreed within 0.13 meV per atom in nine of ten, but about one magnetic run in fifty ended in another state."}, "notes": ["The values with spin–orbit coupling rest on a further run, with no atom moved and the spins started along c. All the others leave it out.", "The hull is built from a list of measured and predicted phases of these elements, in the same method. Most of those were relaxed by a learned potential and then loosely by DFT, which in a few left the potential's cell as it was.", "In our tests the cohesive energies of 22 transition metals missed by 0.4 eV per atom on average, and a compound carries its elements' errors in proportion.", "The states at the Fermi level are averaged over about 0.1 eV.", "A label such as Y1 counts that element's sites, in the structure's order.", "The formation energy is relative to hcp Y (ferromagnetic in r²SCAN, unlike the real metal; the moments lower that metal by about 40 meV per Y atom), fcc Pt and fcc Cu.", "Our list of phases has no other structure of this formula, so none was compared."], "caution": "Some of these results are doubtful; see the notes after them.", "values": {"formation_energy_eV_per_atom": -0.315, "energy_above_hull_meV_per_atom": 48, "cohesive_energy_eV_per_atom": 4.54, "band_gap_eV": 0.0, "states_at_fermi_level_per_eV_per_atom": 0.75, "unenhanced_sommerfeld_coefficient_mJ_per_K2_per_mol_of_atoms": 1.76, "density_g_per_cm3": 5.96, "volume_Å3_per_atom": 26.17, "magnetic_order": "ferromagnetic", "kind_of_order_is_decided_in_this_method": false, "net_moment_μB_per_formula_unit": 0.61, "formation_energy_with_spin_orbit_eV_per_atom": -0.312, "band_gap_with_spin_orbit_eV": 0.0, "states_at_fermi_level_with_spin_orbit_per_eV_per_atom": 0.73, "dimensions_of_bonding": 3, "is_polar": false, "nearest_neighbours_Å": {"Y–Cu": 2.73, "Y–Pt": 2.94}, "neighbours": {"Y1": "1 Pt at 2.94 Å, 2 Cu at 3.37 Å and 10 Y at 3.41 to 3.76 Å", "Y2": "3 Cu (1 at 2.75 and 2 at 3.11 Å), 1 Pt at 2.99 Å and 9 Y at 3.44 to 3.78 Å", "Y3": "3 Cu (1 at 2.73 and 2 at 3.33 Å) and 8 Y at 3.41 to 3.56 Å", "Y4": "1 Cu at 2.77 Å, 2 Pt at 3.06 Å and 8 Y at 3.35 to 3.76 Å", "Pt": "8 Y (2 at 2.94, 2 at 2.99 and 4 at 3.06 Å) [cube]", "Cu": "9 Y (3 at 2.73 to 2.77 and 6 at 3.11 to 3.37 Å)"}, "lowest_mixture_of_other_formulas": [{"formula": "YCu", "space_group": "Pnma", "share_of_atoms": 0.364, "formation_energy_eV_per_atom": -0.242, "structure_is_from": "the Materials Project"}, {"formula": "Y3Pt", "space_group": "Pnma", "share_of_atoms": 0.364, "formation_energy_eV_per_atom": -0.756, "structure_is_from": "the Materials Project"}, {"formula": "Y", "share_of_atoms": 0.273}], "energy_above_that_mixture_meV_per_atom": 48}, "structure": {"cell": {"a": 17.489, "b": 5.111, "c": 6.691, "beta": 105.69}, "sites": [["Y", "4i", 0.0893, 0, 0.4411], ["Y", "4i", 0.1686, 0, 0.9787], ["Y", "4i", 0.2986, 0, 0.6649], ["Y", "4i", 0.4645, 0, 0.2087], ["Pt", "2a", 0, 0, 0], ["Cu", "4i", 0.3137, 0, 0.2691]], "relaxed_in": "r²SCAN", "before_relaxation": {"source": "a calculated one from the Alexandria database", "space_group": "C2/m", "cell": {"a": 17.513, "b": 5.105, "c": 6.707, "beta": 104.97}, "sites": [["Y", "4i", 0.0896, 0, 0.4442], ["Y", "4i", 0.1672, 0, 0.9789], ["Y", "4i", 0.2976, 0, 0.6656], ["Y", "4i", 0.466, 0, 0.2132], ["Pt", "2a", 0, 0, 0], ["Cu", "4i", 0.3132, 0, 0.2667]]}}, "notes_on_the_results": {"notes": ["DFT reaches this structure both by itself and after a learned potential has taken the relaxation's first steps. No distortion of lower symmetry was looked for, except any that an order of spins or orbitals brings, so the crystal may be unstable against one.", "The magnetic order is undecided, since the lowest states are too close to rank with confidence. DFT often gives a metal weak moments that the real one lacks, so this one's may not be real."]}, "run_times": {"relaxation_and_ground_state": ["The learned potential PET-MAD, first guess at the structure, which DFT may not use (11 atoms): 17 s on 4 vCPUs (AMD EPYC).", "r²SCAN single point, 3 runs (11 atoms): from 15 s (120 k-points, light settings) to 35 s (36 k-points, spin-polarised) on 4 vCPUs (AMD EPYC), summing to 79 s.", "r²SCAN single point, 11 runs: from 11 s (11 atoms, 120 k-points, spin-polarised, light settings) to 2.3 min (22 atoms, 80 k-points, spin-polarised, light settings) on 16 vCPUs (AMD EPYC), summing to 7.7 min.", "r²SCAN relaxation, 2 runs (11 atoms, spin-polarised): 20 s (64 k-points, 4 steps) and 53 s (144 k-points, 7 steps) on 16 vCPUs (AMD EPYC).", "r²SCAN single point with band energies (11 atoms, 320 k-points, bands at 233 k-points, spin-polarised): 65 s on 16 vCPUs (AMD EPYC).", "r²SCAN single point with density of states (11 atoms, 72 k-points, 576-point k-mesh for the density of states, spin-polarised): 19 s on 16 vCPUs (AMD EPYC).", "r²SCAN+SOC single point with density of states (11 atoms, 72 k-points, 576-point k-mesh for the density of states): 1.8 min on 16 vCPUs (AMD EPYC).", "Together these used 3.3 vCPU-hours."]}}